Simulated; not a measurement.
{"formula": "Mg2HgTe3", "space_group": "Cc", "property": "point defect", "of": {"defect": "Li on Hg's site"}, "method": {"name": "r²SCAN+rVV10 supercell at one k-point, searched from several starting structures in PBEsol, corrected for its size, and set against HSE06's band edges", "program": "VASP 6.6.1, with our DFT code for the band edges and the permittivity, and pydefect 0.10.1 for the correction", "known_error": "Twenty-four acceptors' levels were 0.26 eV from measured ones on average, and mostly too deep; formation energies were 0.5 eV off for Schottky and Frenkel pairs, nearly all in halides, and a like calculation of neutral oxygen vacancies was 0.8 eV off."}, "notes": ["Charges from +1 to −1 were calculated, in a supercell of 48 atoms whose images lie 12.1 Å apart. There, at one mean-value k-point, away from Γ, VASP relaxed nine defect structures with PBEsol, and then, with r²SCAN+rVV10, the best at each charge that the defect held. A relaxation stops, often at its first step in the second functional, once it is predicted to gain under 4 meV more in the first or 8 meV in the second, and that gain is counted. One that runs out of steps may have up to 50 meV left. The size correction (after Kumagai and Oba) uses a static permittivity of 10.3 to 11.1 by axis.", "Only the nearest neighbours are listed, so longer bonds may be left out.", "The remaining notes are on the crystal's structure and ground state.", "The gap in r²SCAN+rVV10 is typically 20 to 30% too narrow, by our tests.", "With spin–orbit coupling a gap in r²SCAN+rVV10 is usually too narrow, so it needn't be nearer the real one than the gap without."], "values": {"host_band_gap_eV": 2.08, "stable_charges": [0, -1], "transition_levels": [{"charges": "0/-1", "above_valence_band_eV": 0.08, "below_conduction_band_eV": 2.0, "kind": "shallow acceptor"}], "formation_energy_with_fermi_level_at_valence_band_top_eV": {"+1": 1.45, "0": 1.2, "-1": 1.27}, "formation_energy_with_fermi_level_in_mid_gap_eV": 0.24, "growth_for_these_energies": {"favours_the_defect": "most", "chemical_potentials_from_elements_at_0_K_eV": {"Li": -1.72, "Hg": -0.23}, "in_equilibrium_with": ["the phases into which the crystal would decompose, in its place", "solid HgTe from the Materials Project", "solid MgTe from the Materials Project", "solid Li₂Te from the Materials Project", "solid MgTe₂ from the Materials Project"]}}, "structure": {"cell": {"a": 7.917, "b": 13.709, "c": 7.936, "beta": 109.59}, "sites": [["Mg", "4a", 0, 0.0827, 0], ["Mg", "4a", 0.0044, 0.2496, 0.5006], ["Hg", "4a", 0.0025, 0.4159, 0.9991], ["Te", "4a", 0.3739, 0.0854, 0.1207], ["Te", "4a", 0.3771, 0.253, 0.6286], ["Te", "4a", 0.3832, 0.4161, 0.128]], "relaxed_in": "r²SCAN+rVV10", "starting_structure": "a calculated one from the Alexandria database"}, "ground_state": {"method": "r²SCAN+rVV10", "program": "our DFT code", "energy_above_hull_meV_per_atom": 12, "magnetic_order": "none"}, "notes_on_the_results": {"notes": ["Aligned by the mean electrostatic potential, HSE06's valence-band top lies 0.25 eV below r²SCAN+rVV10's, and its conduction-band bottom 0.12 eV above r²SCAN+rVV10's, whose gap is 1.71 eV with the supercell's settings. These values leave out spin–orbit coupling, which narrows the ground state's gap by 0.24 eV. Unless it is said below, a deep level stays put while those edges move, so its depth changes by that edge's shift.", "The level (0/−1) is shallow: no deeper state of its hole was found by a search that began in PBEsol, and a hydrogen-like model with a calculated band mass of 0.63 free-electron masses binds it by roughly 0.077 eV. No positive state was found to be stable in the gap (though the crossing (+1/−1) lies only 0.09 eV inside the valence band).", "At a charge of −1, it has 4 Te at 2.74 Å, where Hg had 4 Te at 2.84 Å.", "At a charge of +1 it or the atoms near it can rearrange, but the best such structure that was found misses being stable by 0.25 eV where it comes nearest: it has 4 Te at 2.62 to 2.79 Å, where Hg had 4 Te at 2.84 Å, and lies 0.6 Å off the site, and 2 Te atoms have moved 1.0 Å off their sites, and two Te have formed a bond of 2.79 Å.", "These energies put the crystal 12 meV per atom above its competing phases of other formulas, which is within the functional's error, so it is taken as level with them, which narrows the chemical potentials' range or fixes them.", "With the Fermi level less than 0.80 eV below the conduction-band bottom its energy is below zero, so it would form until it had pushed the Fermi level back."]}, "run_times": {"this_property": ["Our DFT code, r²SCAN single point, 2 runs (12 atoms): 13 s (3×3×3 k-mesh) and 30 s (96 k-points) on 4 vCPUs (AMD EPYC).", "Our DFT code, r²SCAN single point with band energies (12 atoms, 3×3×3 k-mesh, bands at 80 k-points): 18 s on 16 vCPUs (AMD EPYC).", "Our DFT code, r²SCAN single point with band energies, 4 runs (12 atoms): from 15 s (3×3×3 k-mesh, bands at 8 k-points) to 34 s (60 k-points, bands at 4 k-points) on 4 vCPUs (AMD EPYC), summing to 85 s.", "Our DFT code, HSE06 single point with band energies (12 atoms, 3×3×3 k-mesh, bands at 3 k-points): 2.5 min on 16 vCPUs (AMD EPYC).", "Our DFT code, r²SCAN DFPT Γ-point phonons, permittivity and Born charges with their ground state (12 atoms, 36 k-points, 6×6×6 k-mesh for the density and further k-points of its own for the field's response): 3.6 min on 16 vCPUs (AMD EPYC).", "pydefect, finite-size charge corrections, 8 runs: 2 to 3 s each on 4 vCPUs (AMD EPYC), summing to 23 s.", "Its runs, timed or not, include those on the perfect crystal, and any on an element, but not those behind its hull of competing phases."]}}